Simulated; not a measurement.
{"formula": "Sb2Se", "space_group": "P1", "property": "relaxed structure and formation energy", "method": {"name": "r²SCAN+rVV10", "program": "dft", "known_error": "On layered crystals in our tests, it missed measured formation enthalpies by 0.08 eV per atom and volumes by 1.9% on average. Its competing phases and elements may have used any of our builds. Put on one zero, their energies agreed within 0.13 meV per atom in nine of ten, but about one magnetic run in fifty ended in another state."}, "notes": ["A learned potential took the relaxation's first steps, and DFT finished it. No distortion of lower symmetry was looked for, except any that an order of spins or orbitals brings, so the crystal may be unstable against one.", "The values with spin–orbit coupling rest on a further run, with no atom moved. All the others leave it out.", "The hull is built from a list of measured and predicted phases of these elements, in the same method. Most of those were relaxed by a learned potential and then loosely by DFT, which in a few left the potential's cell as it was.", "A label such as Sb1 counts that element's sites, in the structure's order.", "The formation energy is relative to rhombohedral Sb and trigonal Se.", "Without spin–orbit coupling, a narrow gap in r²SCAN+rVV10 of a compound of Sb, Te, Hg or Tl can be too wide as well as too narrow."], "caution": "Some of these results are doubtful; see the notes after them.", "values": {"formation_energy_eV_per_atom": -0.062, "energy_above_hull_meV_per_atom": 98, "cohesive_energy_eV_per_atom": 2.83, "band_gap_eV": 0.53, "gap_is_direct": false, "least_direct_gap_eV": 0.72, "density_g_per_cm3": 5.65, "volume_Å3_per_atom": 31.6, "magnetic_order": "none", "formation_energy_with_spin_orbit_eV_per_atom": -0.059, "band_gap_with_spin_orbit_eV": 0.48, "least_direct_gap_with_spin_orbit_eV": 0.66, "dimensions_of_bonding": 2, "is_polar": true, "nearest_neighbours_Å": {"Sb–Se": 2.57, "Sb–Sb": 2.89}, "neighbours": {"Sb1": "1 Se at 2.65 Å and 3 Sb (1 at 2.89, 1 at 2.91 and 1 at 3.46 Å) [2 more Se at 3.75 to 3.84 Å]", "Sb2": "2 Se at 2.57 and 2.61 Å (92° apart) and 1 Sb at 2.92 Å [1 more Se at 3.70 Å]", "Sb3": "6 Sb (3 at 2.89 to 2.92 and 3 at 3.36 to 3.56 Å)", "Sb4": "2 Se at 2.59 and 3.34 Å and 3 Sb (1 at 2.91, 1 at 2.92 and 1 at 3.36 Å) [1 more Se at 3.86 Å]", "Se1": "2 Sb at 2.57 and 2.59 Å (93° apart)", "Se2": "3 Sb (1 at 2.61, 1 at 2.65 and 1 at 3.34 Å, the nearest two 88° apart)"}, "lowest_mixture_of_other_formulas": [{"formula": "Sb2Se3", "space_group": "Pnma", "share_of_atoms": 0.556, "formation_energy_eV_per_atom": -0.289, "structure_is_from": "the Materials Project"}, {"formula": "Sb", "share_of_atoms": 0.444}], "energy_above_that_mixture_meV_per_atom": 98}, "structure": {"cell": {"a": 4.593, "b": 6.267, "c": 7.783, "alpha": 66.85, "beta": 88.97, "gamma": 68.53}, "sites": [["Sb", "1a", 0, 0, 0], ["Sb", "1a", 0.0513, 0.8876, 0.5707], ["Sb", "1a", 0.3702, 0.0735, 0.2515], ["Sb", "1a", 0.8495, 0.5962, 0.278], ["Se", "1a", 0.2242, 0.4416, 0.5849], ["Se", "1a", 0.4572, 0.7296, 0.8675]], "relaxed_in": "r²SCAN+rVV10", "before_relaxation": {"source": "a calculated one from the Alexandria database", "space_group": "P1", "cell": {"a": 4.691, "b": 6.35, "c": 7.872, "alpha": 70.24, "beta": 88.79, "gamma": 69.21}, "sites": [["Sb", "1a", 0, 0, 0], ["Sb", "1a", 0.0475, 0.8952, 0.5622], ["Sb", "1a", 0.3748, 0.0675, 0.253], ["Sb", "1a", 0.8397, 0.6081, 0.2552], ["Se", "1a", 0.199, 0.4637, 0.554], ["Se", "1a", 0.445, 0.7489, 0.8487]]}}, "notes_on_the_results": {"notes": ["With a gap as narrow as this crystal's, r²SCAN+rVV10 can put the wrong valley lowest, as it does in Ge.", "The strongest bonds, judged by their lengths, form layers, and the shortest contact between those is Sb–Sb at 3.36 Å.", "Another structure of this formula, one built by analogy with a form of Sb₂Te, in space group P-3m1, lies 76 meV per atom below the crystal. That structure has a formation energy of −0.138 eV per atom and 29.5 Å³ per atom, and is listed with 9 atoms in its primitive cell. On its own mesh of k-points, that structure's gap is zero in r²SCAN+rVV10.", "No moments survive from a start with parallel spins.", "The band gap is indirect, from a point near k = (−0.17, 0.33, 0.72) to the zone-boundary point k = (0.5, 0, 0). The least direct gap lies at the zone-boundary point k = (0.5, 0, 0). Here k is in the reciprocal axes of the conventional cell."]}, "run_times": {"relaxation_and_ground_state": ["The learned potential PET-MAD, first guess at the structure, which DFT may not use (6 atoms): 14 s on 4 vCPUs (AMD EPYC).", "r²SCAN+rVV10 single point, 2 runs (6 atoms): 17 s (72 k-points) and 26 s (60 k-points, spin-polarised) on 4 vCPUs (Intel Xeon).", "r²SCAN+rVV10 single point (6 atoms, 240 k-points): 12 s on 16 vCPUs (Intel Xeon).", "r²SCAN+rVV10 relaxation, 3 runs (6 atoms): from 31 s (120 k-points, 11 steps) to 44 s (60 k-points, 13 steps) on 16 vCPUs (Intel Xeon), summing to 1.9 min.", "r²SCAN+rVV10 single point with band energies, 2 runs (6 atoms, 120 k-points): 10 s (bands at 53 k-points) and 15 s (bands at 359 k-points) on 16 vCPUs (Intel Xeon).", "r²SCAN+rVV10+SOC single point with band energies (6 atoms, 72 k-points, bands at 12 k-points): 8 s on 16 vCPUs (AMD EPYC).", "Together these used 47 vCPU-minutes."]}}